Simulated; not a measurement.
{"title": "Selective deposition: Ru(dmbd)(CO)₃ [tricarbonyl(2,3-dimethylbutadiene)ruthenium] on a layer of the inhibitor hexyne [3-hexyne] on bare TiN(100)", "layer": {"each_molecule_binds_by": "hexyne → C₆H₉* + ½ H₂", "molecules_in_the_full_cell": 5, "molecules_per_nm2": 2.8, "note": "The layer is taken as given here, whether or not it would form and last at a process's temperature."}, "notation": "A star marks what is bound to the surface, and an inhibitor's group is written as its formula in square brackets.", "series": [{"series": "Selective deposition: Ru(dmbd)(CO)₃ [tricarbonyl(2,3-dimethylbutadiene)ruthenium] on a layer of hexyne [3-hexyne] on each surface", "what_changes": "the surface"}, {"series": "Selective deposition: each precursor on a layer of hexyne [3-hexyne] on bare TiN(100)", "what_changes": "the precursor"}, {"series": "Selective deposition: Ru(dmbd)(CO)₃ [tricarbonyl(2,3-dimethylbutadiene)ruthenium] on a layer of each inhibitor on bare TiN(100)", "what_changes": "the inhibitor"}], "method": {"slab": "The slab was cut from the bulk crystal, with 4 atomic layers. The lowest 2 are held at the bulk's places. Its pattern was then repeated in a wider cell. Learned potentials proposed the layer's packing. For this record DFT relaxed all but the 80 held atoms of the slab's 235 (Ti₈₀C₃₀H₄₅N₈₀), in a periodic cell of 13.36 by 13.36 Å at 90° (1.78 nm²) that is 27.5 Å high. Those atoms and that height are the full layer's.", "dft": "Plane-wave PAW DFT, with a cutoff of 540 eV (around which the plane waves fade out), a 2×2 mesh of k-points shifted from Γ by 0.5 and 0.5 of a step, Gaussian smearing of 0.2 eV and a dipole correction. Each gas is one molecule in a box, at the same cutoff. Structures were converged on r²SCAN+rVV10's own forces, to 0.05 eV/Å, or at worst 0.1, unless a doubt says otherwise, by our optimiser, in which a learned potential only chooses the next point. Each energy is then a single point with a search for lower electronic states, magnetic ones included. The values in optB88-vdW and rev-vdW-DF2 are such single points on r²SCAN+rVV10's structures, and not those methods' own minima or saddles.", "search": "The structures were proposed by the potential PET-MAD (PET-MAD-S 1.6, learned from r²SCAN without spin), with D3(BJ) added. For binding, the whole precursor was dropped on the layer from up to 40 starts, and the lowest were briefly annealed with the layer. A reaction's own start counts as bound too, unless the potential's way in to it has a hump that would hinder it. A lower start behind such a hump is noted, or listed as a reaction if it binds by over 1.8 eV. Each search's energies count from the lowest, in DFT, of a few forms of the layer alone, among them any lower one that it had itself made. These reactions were searched, unless a note says otherwise: the sort that is fastest on the clean face and up to two others, at the roomiest places that the layer leaves, and the likeliest of a few sorts of attack on the inhibitor. For each, the precursor was lowered into the layer from up to 40 starts, held with its bonds half made, and annealed. The lowest structures were climbed to saddles, or scanned along those bonds. Where the top was low, the precursor was also drawn back out by stages, to look for a higher point on its way in. DFT then converged the best path's top and its products, but didn't follow the path between them. A saddle has a negative curvature in DFT along the reacting bonds, and may have soft unstable motions besides. Where none was reached, the top is a structure that springs held, without the springs' energy, which can lie above or below the true saddle. Where the way in has a top too, the values are for the one whose free energy at 500 K is estimated to be higher, and each rate takes whichever is higher by its own method and temperature. A second learned potential also annealed some of the best structures, and its structure is used where DFT found that clearly lower. A lower pose or path, or another reaction altogether, may exist.", "states": "All of these are r²SCAN+rVV10's, unless a key names another method. An atom's number is its place in the cell, and a bonded neighbour is any atom within about 1.3 times the sum of the covalent radii, which at a saddle can be a mere contact. Energies count from the surface before the step, with any arriving gas far away. The dipole is the whole cell's, and is positive where its positive end is on top. The room above a site is the mean distance to the inhibitors' nearest heavy atom from points 1.5, 3 and 4.5 Å above it, each counted up to 6 Å. Positions are those of the precursor and the atoms that hold it, with the vacuum along +z.", "rates": "Rates are by transition-state theory, from each named method's energies on r²SCAN+rVV10's structures, with a value for each temperature. The spread is the range of the methods' logarithms. rev-vdW-DF2 and optB88-vdW are close kin, so their agreement shows little. Gases are ideal, with their translation, rigid rotation, symmetry number and spin. Estimated vibrations come from a rule of ours, which turns a gas's rigid motions into soft vibrations and is fitted to calculated ones, so their prefactors are only typical ones. On 919 calculated states, most of them outside that fit, it misses the free energy's thermal part by 12% on average (about 13-fold in a rate at 280 °C), and by far more with bulky ligands, so it's shifted to match a like calculated state where there is one. For a bulky precursor that is bonded or reacting on an insulator's layer, that shift instead comes from fits of ours to how tightly its structure is held, made on about 4,000 calculated states. With each face left out in turn, they miss those states' thermal part by 5% on average (about threefold in a rate at 250 °C). They're less sure in the most crowded states, and at a top that is no saddle. On a conductor's layer the same fits are used, and are less sure, since they were made on insulators. They're corrected there by half of their mean miss on the clean face, for that precursor or else for others. Every site is taken to cover 0.2 nm², to match the calculated one, to ignore its neighbours and to trap each molecule that strikes it while it's empty. Desorption follows from that by detailed balance. “At once” marks a constant over kT/h, about 10¹³ s⁻¹, where this theory fails and no spread is given. A reaction's rate is how fast an unreacted site is converted for good, if that were its only reaction. A product can fall back until its by-product leaves, or until a further step uses it up, which is assumed to take a second. Only the time that a site spends unreacted is counted, so a rate can exceed that step's. The rate includes the wait for a molecule, so it can't exceed the collisions, and methods that all reach that limit may still differ on the barrier. Tunnelling, other conformers and a weakly bound molecule's free gliding are left out, so the spread isn't the whole error. These are single steps on an ideal face, and not rates of growth."}, "known_errors": ["This method's transition states missed our check against measurements: r²SCAN+rVV10 put 18 of 19, mostly of small molecules on silicon and metals, lower against the gas than experiments do, and was off by 0.38 eV on average (76% of their mean size, or 3.7 decades in a rate at 250 °C), and rev-vdW-DF2 by 0.30 eV (59%). A second check judged r²SCAN+rVV10's mean errors by pass marks that we fixed beforehand. Its measurements are mostly of small molecules, and its desorptions mostly of weakly bound ones, near 200 K. The 55 free-energy barriers to desorption from metals were 22% off, mostly too high, which passes, but is no better than guessing one value for all (rev-vdW-DF2 was 30% off, mostly too low, and misses). Without Au and Ag r²SCAN+rVV10's error is 32%, which would miss. The 31 on bare oxides and graphite were 18% off, which passes (rev-vdW-DF2 was 29% off, and misses). The 20 prefactors of desorption were 1.5 decades off, mostly too high, which only just passes, but is no better than guessing one value for all. The 16 free-energy barriers to a first reaction on metals were 26% off, mostly too low, which misses (rev-vdW-DF2 was 26% off, mostly too low, and misses). The 14 free-energy barriers to a layer's decomposition on metals were 51% off, mostly too high, which misses, and is no better than guessing one value for all (rev-vdW-DF2 was 50% off, and misses). The worst was four times too high, in a perfect layer that left its fragments no free site, and 3 more layers gave no value. The 10 chances that a precursor reacts at a collision were 4.2 decades off, too high in 8, which misses, and is no better than guessing one value for all (rev-vdW-DF2 was 4.0 decades off, too high in 8, and misses). About half of those references are our estimates from the dose that saturates a face, whereas the calculation is for its best site. The 12 chances that H₂ or CH₄ reacts at a collision with a metal were 1.6 decades off, too high in 12, which passes (rev-vdW-DF2 was 1.0 decades off, too high in 10, and passes). The 43 full layers' densities were 27% off, which misses. On metals the outcome was right for 42 of 43 molecules that react on heating, and 18 of 27 that leave whole, which misses. Another 5 of its slowest cases hadn't ended. No rate was checked for a precursor of Mo, Ru or Hf, on a native oxide, or for any precursor on a layer.", "The layer is one packing in a small periodic cell, on an ideal slab, and a missing molecule repeats in every cell. A real layer has a range of gaps, and boundaries and dirt, and can spread aside to make room. A co-reactant can also change it, as by hydrolysing a silane's remaining ligands. So these numbers don't say whether a real film grows. No barrier in a layer has been checked against a measurement.", "Forty cases on layers were searched again, from another seed and with twice the effort. In r²SCAN+rVV10, 76 bound states moved by 0.06 eV on average (5% of the binding), and three were lower by 0.2 to 0.9 eV. 126 reactions' tops moved by 0.15 eV (13% of their mean distance from the gas's level): 12 were lower by 0.2 to 1.3 eV, and 14 higher by 0.2 to 1.0. So the fastest rate at 250 °C moved over a hundredfold on 17 of 75 faces. Both searches share their potentials and their rules for sites, and can miss the same path.", "Outside the rates, energies are electronic ones, extrapolated to no smearing, with no zero-point, thermal or entropy terms and no spin–orbit coupling. They hold for this slab and coverage, and the slab's size wasn't varied for this case.", "These are calculated steps on ideal slabs, and no forecast of whether or where a film grows, even where the methods agree. A rule that we built on such steps called 22 of 50 published cases of selective deposition rightly (44%), where always saying “no selectivity” gets 25."], "on_the_full_layer": {"the_layer_alone": {"room_above_the_roomiest_site_Å": 3.0, "work_function_eV": 3.19, "dipole_e_Å": -0.67}, "binding": {"doubts": ["Some of these results are doubtful; see the notes after them."], "value": {"quantity": "adsorption energy of the whole precursor, which is negative where it binds", "eV": {"r²SCAN+rVV10": -0.66, "optB88-vdW": -0.75, "rev-vdW-DF2": -0.44}, "agreement": "The slab's 3 methods with dispersion agree on the sign, and span 0.31 eV, or 47% of r²SCAN+rVV10's value."}, "held_by": "bonding of its O to the face's Ti", "shortest_distances_Å": {"its O to the face's Ti": 2.51}, "height_of_its_Ru_above_the_undisturbed_layer's_highest_heavy_atom_Å": 0.5, "bader_charge_of_the_bound_molecule_e": -0.04, "notes": ["optB88-vdW's values are less sure, since the program warned of the bound precursor (density in vacuum).", "rev-vdW-DF2's values are less sure, since the program warned of the bound precursor (density in vacuum)."], "notes_on_the_results": {"doubts": ["The program warned of the electronic state or energy of the bound precursor (density in vacuum)."]}}, "reactions": [{"sort": "scission of its Ru–dmbd bond", "equation": "Ru(dmbd)(CO)₃ → Ru(CO)₃* + dmbd*", "outcome": "Its products didn't keep their bonds as DFT relaxed them."}, {"sort": "scission of its Ru–CO bond", "equation": "Ru(dmbd)(CO)₃ → Ru(dmbd)(CO)₂* + CO*"}], "not_searched": ["No attack on the inhibitor was searched, since none of the usual sorts suits it and this precursor.", "The clean face's reaction Ru(dmbd)(CO)₃ → RuC₉H₁₀O₃*, with new covalent bonds wasn't searched here."], "rates": {"celsius": [150, 250, 350], "gas_pressure_Pa": 10, "log10_collisions_with_a_site_per_second": [4.2, 4.1, 4.1], "the_whole_molecule": {"vibrations": "estimated", "entropy_of_adsorption_J_per_mol_K_at_250_C_and_1_bar": -205, "desorption": {"log10_prefactor_per_second_at_250_C": 18.7, "arrhenius_activation_energy_eV_at_250_C": {"r²SCAN+rVV10": 0.59, "optB88-vdW": 0.67}, "log10_rate_constant_per_second": {"r²SCAN+rVV10": [11.6, 13.0, "at once"], "rev-vdW-DF2": ["at once", "at once", "at once"], "optB88-vdW": [10.7, 12.2, "at once"]}}, "log10_share_of_sites_taken_if_it_did_not_react": {"r²SCAN+rVV10": [-7.4, -8.8, -9.8], "rev-vdW-DF2": [-10.1, -11.0, -11.6], "optB88-vdW": [-6.5, -8.1, -9.1], "spread": [3.6, 2.9, 2.5]}}, "reactions": [{"equation": "Ru(dmbd)(CO)₃ → Ru(dmbd)(CO)₂* + CO*"}]}}, "on_the_layer_with_one_molecule_missing": {"the_layer_alone": {"room_above_the_roomiest_site_Å": 3.6, "work_function_eV": 3.14, "dipole_e_Å": -0.61}, "reactions": [{"sort": "scission of its Ru–dmbd bond", "equation": "Ru(dmbd)(CO)₃ → Ru(CO)₃* + dmbd*", "outcome": "Its products didn't keep their bonds as DFT relaxed them."}, {"sort": "scission of its Ru–CO bond", "equation": "Ru(dmbd)(CO)₃ → Ru(dmbd)(CO)₂* + CO*", "outcome": "Its products didn't keep their bonds as DFT relaxed them."}], "not_searched": ["No attack on the inhibitor was searched, since none of the usual sorts suits it and this precursor.", "The clean face's reaction Ru(dmbd)(CO)₃ → RuC₉H₁₀O₃*, with new covalent bonds wasn't searched here."], "rates": {"celsius": [150, 250, 350], "gas_pressure_Pa": 10, "log10_collisions_with_a_site_per_second": [4.2, 4.1, 4.1], "the_whole_molecule": {"vibrations": "estimated", "entropy_of_adsorption_J_per_mol_K_at_250_C_and_1_bar": -201, "log10_share_of_sites_taken_if_it_did_not_react": {"r²SCAN+rVV10": [-3.9, -5.9, -7.3], "rev-vdW-DF2": [-6.1, -7.7, -8.8], "optB88-vdW": [-2.4, -4.8, -6.3], "spread": [3.7, 2.9, 2.5]}}}, "notes_on_the_results": {"doubts": ["No reaction with lasting products was found, which doesn't show that there is none."]}}, "run_times": ["annealing of the layer with the learned potential PET-MAD and D3(BJ), 2 runs (220 to 235 atoms): 536 to 1,223 s each on 16 vCPUs (AMD EPYC, Intel Xeon).", "search for the precursor's poses on the layer with the learned potential PET-MAD and D3(BJ), 2 runs (243 to 258 atoms): 730 to 1,999 s each on 16 vCPUs (AMD EPYC, Intel Xeon).", "search for the precursor's reaction in the layer with the learned potential PET-MAD and D3(BJ), 4 runs (243 to 258 atoms): 2,497 to 7,834 s each on 16 vCPUs (AMD EPYC, Intel Xeon).", "r²SCAN+rVV10 relaxation of a molecule in the DFT code, with the learned potential PET-MAD choosing the steps (23 atoms): 43 s on 16 vCPUs (AMD EPYC).", "r²SCAN+rVV10 single point of a molecule in the DFT code, with a search for lower electronic states (23 atoms): 45 s on 16 vCPUs (AMD EPYC).", "r²SCAN+rVV10 relaxation, with the learned potential PET-MAD choosing the steps, 17 runs (220 to 258 atoms): 100 to 2,601 s each on 16 vCPUs (AMD EPYC, Intel Xeon).", "anneals by molecular dynamics, and relaxations with a learned potential, and not DFT, 8 runs (243 to 258 atoms): 163 to 270 s each on one shared H100.", "r²SCAN+rVV10 single point, with a search for lower electronic states, 10 runs (220 to 258 atoms): 1,139 to 4,613 s each on 16 vCPUs (AMD EPYC, Intel Xeon).", "r²SCAN+rVV10 search for a saddle in the DFT code, with the learned potential PET-MAD choosing the steps, 4 runs (243 to 258 atoms): 1,378 to 3,810 s each on 16 vCPUs (AMD EPYC, Intel Xeon).", "rev-vdW-DF2 single point, with a search for lower electronic states, 8 runs (220 to 258 atoms): 331 to 3,040 s each on 16 vCPUs (AMD EPYC, Intel Xeon).", "optB88-vdW single point, with a search for lower electronic states, 8 runs (220 to 258 atoms): 603 to 2,360 s each on 16 vCPUs (AMD EPYC, Intel Xeon).", "rev-vdW-DF2 single point of a molecule in the DFT code, with a search for lower electronic states (23 atoms): 19 s on 16 vCPUs (AMD EPYC).", "optB88-vdW single point of a molecule in the DFT code, with a search for lower electronic states (23 atoms): 19 s on 16 vCPUs (AMD EPYC).", "r²SCAN+rVV10 held relaxation, with the learned potential PET-MAD choosing the steps, 2 runs (243 atoms): 553 to 2,107 s each on 16 vCPUs (AMD EPYC, Intel Xeon)."]}